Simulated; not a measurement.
{"formula": "V2O3", "space_group": "C2/c", "property": "shifts of the vibrations at Γ with pressure", "method": {"name": "harmonic modes at Γ, from force constants by displacements in r²SCAN+U, in cells with 2% less and more volume, with the shape and atoms relaxed, in the same magnetic order", "program": "The DFT code, with our own scripts for the modes and their slopes", "known_error": "We haven't tested a magnet's slopes against measurement, but in 14 insulators without moments, half of 62 measured slopes, all under 10 cm⁻¹ per GPa, were met within 0.4."}, "notes": ["A Grüneisen parameter is −d ln ν/d ln V, and a slope is that times the frequency over the bulk modulus, both at zero pressure and 0 K.", "Polar modes are taken at their transverse frequencies.", "In our tests, two codes' Grüneisen parameters differed by up to 0.15 for lines above 170 cm⁻¹, and mostly by up to 0.4 for those from 90 to 150, and none under 90 was compared.", "The cell's angles change too, so the axes' changes needn't add up to the volume's.", "The remaining notes are on the crystal's structure and ground state.", "In our tests on oxides, the gap in r²SCAN with a U missed measured ones by 0.5 eV on average, and was about as often too wide as too narrow.", "r²SCAN+U can choose the wrong magnetic order, or give one to a crystal that really has none."], "caution": "The crystal's structure or ground state is in some doubt; see the notes after the results.", "structure": {"cell": {"a": 8.631, "b": 5.074, "c": 5.545, "beta": 123.34}, "sites": [["V", "8f", 0.0955, 0.2469, 0.0482], ["O", "4e", 0, 0.0696, 0.25], ["O", "8f", 0.1527, 0.4, 0.7579]], "relaxed_in": "r²SCAN+U (U = 1 eV on V)", "starting_structure": "a measured one from the Crystallography Open Database"}, "values": {"highest_mode_slope_cm-1_per_GPa": 4.0, "highest_mode_gruneisen_parameter": 1.33, "least_gruneisen_parameter_of_modes_from_50_cm-1": -0.56, "modes": [{"frequency_cm-1": 221, "symmetry": "Bg", "allowed_in": "Raman", "gruneisen_parameter": 1.62, "slope_cm-1_per_GPa": 1.7, "kinetic_energy_and_motion": "V 97%"}, {"frequency_cm-1": 233, "symmetry": "Bg", "allowed_in": "Raman", "gruneisen_parameter": -0.56, "slope_cm-1_per_GPa": -0.6, "kinetic_energy_and_motion": "V 86%"}, {"frequency_cm-1": 257, "symmetry": "Ag", "allowed_in": "Raman", "gruneisen_parameter": 0.73, "slope_cm-1_per_GPa": 0.9, "kinetic_energy_and_motion": "V 96%"}, {"frequency_cm-1": 269, "symmetry": "Bu", "allowed_in": "infrared", "gruneisen_parameter": 1.11, "slope_cm-1_per_GPa": 1.4, "kinetic_energy_and_motion": "V 92%"}, {"frequency_cm-1": 285, "symmetry": "Bg", "allowed_in": "Raman", "gruneisen_parameter": 0.59, "slope_cm-1_per_GPa": 0.8, "kinetic_energy_and_motion": "O 88%"}, {"frequency_cm-1": 291, "symmetry": "Au", "allowed_in": "infrared", "gruneisen_parameter": 1.28, "slope_cm-1_per_GPa": 1.7, "kinetic_energy_and_motion": "V 97%"}, {"frequency_cm-1": 293, "symmetry": "Ag", "allowed_in": "Raman", "gruneisen_parameter": 1.07, "slope_cm-1_per_GPa": 1.5, "kinetic_energy_and_motion": "V 97%"}, {"frequency_cm-1": 334, "symmetry": "Bu", "allowed_in": "infrared", "gruneisen_parameter": 0.87, "slope_cm-1_per_GPa": 1.4, "kinetic_energy_and_motion": "O 81%, V 19%"}, {"frequency_cm-1": 338, "symmetry": "Ag", "allowed_in": "Raman", "gruneisen_parameter": 0.68, "slope_cm-1_per_GPa": 1.1, "kinetic_energy_and_motion": "O 95%"}, {"frequency_cm-1": 342, "symmetry": "Bg", "allowed_in": "Raman", "gruneisen_parameter": 0.86, "slope_cm-1_per_GPa": 1.4, "kinetic_energy_and_motion": "V 62%, O 38%"}, {"frequency_cm-1": 345, "symmetry": "Ag", "allowed_in": "Raman", "gruneisen_parameter": 1.2, "slope_cm-1_per_GPa": 1.9, "kinetic_energy_and_motion": "V 87%"}, {"frequency_cm-1": 346, "symmetry": "Bu", "allowed_in": "infrared", "gruneisen_parameter": 1.13, "slope_cm-1_per_GPa": 1.8, "kinetic_energy_and_motion": "O 79%, V 21%"}, {"frequency_cm-1": 372, "symmetry": "Au", "allowed_in": "infrared", "gruneisen_parameter": 0.62, "slope_cm-1_per_GPa": 1.1, "kinetic_energy_and_motion": "O 64%, V 36%"}, {"frequency_cm-1": 416, "symmetry": "Bg", "allowed_in": "Raman", "gruneisen_parameter": 1.23, "slope_cm-1_per_GPa": 2.4, "kinetic_energy_and_motion": "O 63%, V 37%"}, {"frequency_cm-1": 425, "symmetry": "Au", "allowed_in": "infrared", "gruneisen_parameter": 1.19, "slope_cm-1_per_GPa": 2.4, "kinetic_energy_and_motion": "V 64%, O 36%"}, {"frequency_cm-1": 457, "symmetry": "Bg", "allowed_in": "Raman", "gruneisen_parameter": 1.31, "slope_cm-1_per_GPa": 2.8, "kinetic_energy_and_motion": "O 99%"}, {"frequency_cm-1": 457, "symmetry": "Bu", "allowed_in": "infrared", "gruneisen_parameter": 1.75, "slope_cm-1_per_GPa": 3.7, "kinetic_energy_and_motion": "O 86%; stretches V–O"}, {"frequency_cm-1": 459, "symmetry": "Ag", "allowed_in": "Raman", "gruneisen_parameter": 1.52, "slope_cm-1_per_GPa": 3.2, "kinetic_energy_and_motion": "O 93%; stretches V–O"}, {"frequency_cm-1": 471, "symmetry": "Bu", "allowed_in": "infrared", "gruneisen_parameter": 2.18, "slope_cm-1_per_GPa": 4.8, "kinetic_energy_and_motion": "O 91%; stretches V–O"}, {"frequency_cm-1": 490, "symmetry": "Au", "allowed_in": "infrared", "gruneisen_parameter": 1.82, "slope_cm-1_per_GPa": 4.2, "kinetic_energy_and_motion": "O 71%, V 29%; stretches V–O"}, {"frequency_cm-1": 512, "symmetry": "Ag", "allowed_in": "Raman", "gruneisen_parameter": 1.56, "slope_cm-1_per_GPa": 3.7, "kinetic_energy_and_motion": "O 96%; stretches V–O"}, {"frequency_cm-1": 554, "symmetry": "Au", "allowed_in": "infrared", "gruneisen_parameter": 1.75, "slope_cm-1_per_GPa": 4.5, "kinetic_energy_and_motion": "O 94%; stretches V–O"}, {"frequency_cm-1": 562, "symmetry": "Bu", "allowed_in": "infrared", "gruneisen_parameter": 1.61, "slope_cm-1_per_GPa": 4.2, "kinetic_energy_and_motion": "O 92%; stretches V–O"}, {"frequency_cm-1": 573, "symmetry": "Bg", "allowed_in": "Raman", "gruneisen_parameter": 1.94, "slope_cm-1_per_GPa": 5.2, "kinetic_energy_and_motion": "O 95%; stretches V–O"}, {"frequency_cm-1": 596, "symmetry": "Ag", "allowed_in": "Raman", "gruneisen_parameter": 1.77, "slope_cm-1_per_GPa": 4.9, "kinetic_energy_and_motion": "O 96%; stretches V–O"}, {"frequency_cm-1": 614, "symmetry": "Au", "allowed_in": "infrared", "gruneisen_parameter": 1.05, "slope_cm-1_per_GPa": 3.0, "kinetic_energy_and_motion": "O 99%; stretches V–O"}, {"frequency_cm-1": 651, "symmetry": "Bg", "allowed_in": "Raman", "gruneisen_parameter": 1.33, "slope_cm-1_per_GPa": 4.0, "kinetic_energy_and_motion": "O 100%; stretches V–O"}], "bulk_modulus_GPa": 215, "percent_change_of_axes_for_1_percent_of_volume": {"a": 0.27, "b": 0.42, "c": 0.27}}, "measured": ["Measured on V2O3 (R-3c): bulk modulus 197 GPa (powder, synchrotron X-ray diffraction in helium to 18.9 GPa).", "Measured on V2O3 (karelianite, R-3c): bulk modulus 175 GPa (isothermal, high-pressure XRD).", "Measured on V2O3 (R-3c): bulk modulus 173.5 GPa."], "ground_state": {"method": "r²SCAN+U", "program": "dft", "energy_above_hull_meV_per_atom": 0, "magnetic_order": "antiferromagnetic"}, "notes_on_the_results": {"notes": ["A separate calculation of its harmonic spectrum, by frozen waves, found no imaginary mode at its own wavevectors.", "The remaining notes are on the crystal's structure and ground state.", "Against the structure on which the magnetic orders were first compared, the lowest one's relaxation strains the crystal by up to 2.5% and shifts atoms by up to 0.07 Å."]}, "run_times": {"this_property": ["r²SCAN+U relaxation in a fixed cell, 7 runs (20 atoms, 200 k-points, spin-polarised): from 16 s (1 step) to 45 s (5 steps) on 16 vCPUs (AMD EPYC), summing to 3.9 min.", "r²SCAN+U finite-difference Γ-point phonons with their ground state, 3 runs (20 atoms, 120 k-points, spin-polarised): 23 to 35 min each on 16 vCPUs (AMD EPYC), summing to 87 min.", "Together these used 24 vCPU-hours."]}}